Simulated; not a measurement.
{"step": "CH3C(CH)N* → CH3CCH* + N*", "face": "CoSi(100)", "about": "Part of a network of reactions for the thermal atomic layer deposition of CoSi on itself. The slab was cut from the crystal at rev-vdW-DF2's lattice (a = 4.419 Å), and is 7.5 Å thick, with its lowest 50% of atoms held and Co and Si outermost. In rev-vdW-DF2 it had the lowest surface energy, by only 1 to 3%, of 29 endings of 6 low-index faces that aren't polar, each in its smallest cell, at chemical potentials midway between those of the film's equilibria with its two neighbouring solids. In rev-vdW-DF2's tests of this slab with Cl, CO and an adatom, a finer k-mesh than the energies' moved an energy of adsorption by up to 0.008 eV (0.5%), a wider cell (where the site was the same) by 0.005 eV (0.3%), and more held layers by 0.01 eV (0.7%), where the percentages are of those energies' mean size. The clean slab has no moment in rev-vdW-DF2, but r²SCAN+rVV10 has a magnetic state that is 20 meV an atom lower, which isn't used.", "method": "Plane-wave PAW DFT in our DFT code. rev-vdW-DF2 made the structures and vibrations, from starts that learned potentials proposed, and r²SCAN+rVV10, optB88-vdW and RPBE are single points on those structures. optB88-vdW is close kin to rev-vdW-DF2, so their agreement shows little, and RPBE has no dispersion, so it binds large fragments too weakly. A star marks what is adsorbed. Each fragment is alone in its cell on a clean face, where a film that grows is crowded and rough. Energies are electronic, with no zero-point energy unless they say so. The slab is Co48Si48, with its lowest 48 atoms held, in a cell of 1.17 nm² by 25 Å, with a dipole correction. Its k-mesh is 2×2 shifted for structures and 3×3 for energies, which are extrapolated from a Gaussian smearing of 0.2 eV. Each energy had a search for lower electronic states. rev-vdW-DF2's also tested for a magnet, and the other methods have spin only where it found one. Wavenumbers are with the slab held still, so by the reduced mass the stretch of a bond to one of its atoms is too low, by up to about half where that atom is much the lighter. Reactants and products are each at their lowest found, and apart, from runs that aren't among those timed here. Atoms count as bonded within 1.22 times the sum of their covalent radii plus 0.1 Å, and hollows of different stacking aren't told apart.", "search": "The learned potential PET-MAD began 18 scans and 40 guesses with the bonds half made, and refined the lowest, which it also tried at 24 other places. Another learned potential climbed from 32 copies of the lowest tops. DFT tried 2 of the lowest paths, and a lower one may exist. Moves between sites and conformers are taken to be faster than the step. One calculator jumped between all these structures, which is the likely cause of any warning on its trajectory's energy.", "known_errors": ["Against 15 barriers of small molecules on Ru, Rh, Ir and NiAl, derived from measurements (three are those of functionals that match molecular beams, one of them RPBE), the mean absolute error was 0.41 eV (46% of the mean size) in rev-vdW-DF2, 0.50 (55%) in r²SCAN+rVV10, 0.35 (39%) in optB88-vdW and 0.16 (18%) in RPBE. On average rev-vdW-DF2 put the 7 from the gas 0.56 eV (77%) too low, the 5 splittings on the surface 0.29 eV (31%) too low and the 3 recombinations 0.28 eV (22%) too high. In rev-vdW-DF2, 29 differences between them of over 0.2 eV (0.87 on average) were 58% off, and 86% had the right sign. So rev-vdW-DF2 missed our pass mark (0.2 eV and 25%, with differences under 50% off and 85% right in sign). RPBE met it. Trends between faces are barely tested. No measured case had a halogen, a precursor or a large ligand, or was on Mo or a silicide.", "A random 162 steps were searched again on PET-MAD alone, about three times as hard and from another seed. In rev-vdW-DF2 its top was over 0.1 eV lower (about 14% of a typical barrier) in 24, and that much higher in 11. Only 10 of the lower ones were converged saddles that lead to the products, and those were at most 0.5 eV lower.", "As a test of the program alone, VASP made r²SCAN+rVV10 single points on the same structures for 1099 steps of smaller fragments without spin. Its barriers differed from our DFT code's by a mean 0.004 eV (0.6% of their mean size), and by at most 0.03."], "outcome": "The top is a saddle that was converged on DFT's forces, with a negative curvature along its mode. DFT relaxations from its two sides gave the structures before and after it. Those could stop at 0.05 eV/Å, so either may be a shelf and no true minimum.", "top_above_the_reactants_eV": {"rev-vdW-DF2": 1.51, "r²SCAN+rVV10": 1.56, "optB88-vdW": 1.51, "RPBE": 1.56, "range": "0.05 eV, 3% of their mean size (0.05 eV without RPBE)"}, "reaction_energy_eV": {"rev-vdW-DF2": 0.76, "r²SCAN+rVV10": 0.7, "optB88-vdW": 0.69, "RPBE": 0.75, "range": "0.07 eV, 10% of their mean size (0.07 eV without RPBE)", "signs": "agree"}, "rates": {"about": "By transition-state theory, at kT/h over the highest in free energy of the top and the two sides, with no tunnelling, diffusion or count of equivalent paths. Where two fragments meet, a constant is per site, and is to be multiplied by both coverages. The adsorbate's atoms vibrate harmonically on a rigid slab, with imaginary modes and those under 50 cm⁻¹ raised to that, which understates the entropy of what is loosely bound.", "°C": [200, 300, 400], "forward": {"rev-vdW-DF2_zero_point_change_to_the_top_eV": -0.11, "rev-vdW-DF2_prefactor_over_the_top_at_300_°C_per_s": "1.3e+13", "log10_rate_constant_per_s": {"rev-vdW-DF2": [-1.9, 0.8, 2.7], "r²SCAN+rVV10": [-2.4, 0.4, 2.4], "optB88-vdW": [-1.8, 0.8, 2.7], "RPBE": [-2.4, 0.4, 2.4], "range": [0.6, 0.4, 0.3], "range_without_RPBE": [0.6, 0.4, 0.3]}}, "backward": {"rev-vdW-DF2_zero_point_change_to_the_top_eV": -0.05, "rev-vdW-DF2_prefactor_over_the_top_at_300_°C_per_s": "6.1e+12", "log10_rate_constant_per_s": {"rev-vdW-DF2": [5.2, 6.6, 7.5], "r²SCAN+rVV10": [4.1, 5.7, 6.8], "optB88-vdW": [4.6, 6.0, 7.1], "RPBE": [4.6, 6.1, 7.1], "range": [1.1, 0.9, 0.7], "range_without_RPBE": [1.1, 0.9, 0.7]}}}, "in_rev-vdW-DF2": {"apart": {"CH3C(CH)N*": "C to 1 Co and 1 Si; C to 1 Co; N to 1 Co and 2 Si", "CH3CCH*": "C to 1 Co and 1 Si (×2)", "N*": "N to 1 Co and 2 Si"}, "along_the_path": {"before": {"eV_against_the_top_on_the_structures_mesh": -1.46, "parting_C3–N8_Å": 1.4, "bonded": "C to 1 Co and 1 Si; C to 1 Co; N to 2 Co and 1 Si"}, "top": {"eV_against_the_top_on_the_structures_mesh": 0.0, "parting_C3–N8_Å": 2.17, "bonded": "C to 1 Co and 1 Si; C to 1 Co; N to 2 Co and 2 Si"}, "after": {"eV_against_the_top_on_the_structures_mesh": -0.46, "parting_C3–N8_Å": 3.22, "bonded": "C to 1 Co and 1 Si; C to 1 Co; N to 1 Co and 2 Si"}}, "at_the_top": {"bonds_to_the_slab_Å": {"C1–Si(s)": [1.91], "C1–Co(s)": [2.05], "C3–Co(s)": [1.91], "N8–Si(s)": [1.79, 1.82], "N8–Co(s)": [2.26, 2.27]}, "own_bonds_Å": {"C1–H2": 1.1, "C1–C3": 1.37, "C3–C4": 1.48, "C4–H5": 1.1, "C4–H6": 1.1, "C4–H7": 1.1}, "bader_charge_e": -2.33, "bader_charges_e": {"C1": -0.75, "H2": 0.07, "C3": -0.12, "C4": 0.07, "H5": 0.03, "H6": 0.03, "H7": 0.03, "N8": -1.68}, "work_function_eV": {"clean": 4.79, "with_it": 4.38}, "d_band_centre_of_the_bonded_atoms_when_clean_eV": -1.15, "largest_move_of_a_slab_atom_Å": 0.15, "wavenumbers_cm-1": "263i 133 148 174 201 310 344 416 510 549 604 714 921 943 983 1072 1337 1396 1421 1423 2921 2972 2985 3010", "structure_Å": "C1 0.00 0.00 1.60; H2 -0.58 -0.51 2.38; C3 0.21 1.35 1.70; C4 0.17 2.30 2.84; H5 0.99 2.12 3.54; H6 -0.79 2.16 3.38; H7 0.21 3.34 2.50; N8 1.98 2.10 0.68; Si(s) 0.50 -1.05 0.08; Co(s) -0.68 1.14 0.03; Co(s) 1.97 0.49 -0.92; Si(s) 0.89 2.66 -0.67; Si(s) 3.65 2.03 0.05; Co(s) 2.50 4.19 -0.01"}}, "notes_on_the_results": {"doubts": ["N* has a moment, but r²SCAN+rVV10 would make the whole slab a magnet. So that method ran without spin, and its energy includes rev-vdW-DF2's change with spin, of -0.01 eV."]}, "run_times": ["a search for a fragment's poses with the learned potential PET-MAD (104 atoms): 682 s on 16 vCPUs (AMD EPYC).", "a search for a step's saddles with the learned potential PET-MAD (104 atoms): 1,388 s on 16 vCPUs (AMD EPYC).", "rev-vdW-DF2 search for a saddle and its ends in our DFT code, with the learned potential PET-MAD choosing the steps (104 atoms): 957 s on 16 vCPUs (AMD EPYC).", "rev-vdW-DF2 relaxation of a slab in our DFT code (96 atoms): 26 s on 16 vCPUs (AMD EPYC).", "rev-vdW-DF2 single point on a slab in our DFT code, with a search for lower electronic states, 3 runs (96 to 104 atoms): 18 to 1,685 s each on 16 vCPUs (AMD EPYC, Intel Xeon).", "r²SCAN+rVV10 single point on a slab in our DFT code, with a search for lower electronic states, 2 runs (96 to 104 atoms): 173 to 602 s each on 16 vCPUs (AMD EPYC, Intel Xeon).", "optB88-vdW single point on a slab in our DFT code, with a search for lower electronic states, 2 runs (96 to 104 atoms): 42 to 202 s each on 16 vCPUs (AMD EPYC, Intel Xeon).", "RPBE single point on a slab in our DFT code, with a search for lower electronic states, 2 runs (96 to 104 atoms): 36 to 46 s each on 16 vCPUs (AMD EPYC).", "searches for saddles and their ends with a learned potential, and not DFT (104 atoms): 9 s on one shared H100.", "rev-vdW-DF2 force constants of an adsorbate by finite differences in our DFT code, 2 runs (104 atoms): 627 to 1,351 s each on 16 vCPUs (AMD EPYC, Intel Xeon)."]}